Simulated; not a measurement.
{"formula": "C4H16Cl2N8NiS4", "space_group": "I4", "property": "band gap", "method": {"name": "HSE06, without phonons or spin–orbit coupling", "program": "dft", "known_error": "In our tests on 44 magnetic insulators of 3d metals, HSE06 missed the measured gap, mostly an edge of absorption, by 0.7 eV on average, and was usually too wide."}, "notes": ["Whether the gap is direct is judged in the zone of the magnetic cell, which is twice as large as the crystal's primitive cell and folds its bands.", "Excitations within a partly filled d shell can absorb light far below this gap.", "The remaining notes are on the crystal's structure and ground state.", "r²SCAN+rVV10 can choose the wrong magnetic order, or give one to a crystal that really has none."], "structure": {"cell": {"a": 9.544, "c": 8.754}, "sites": [["Ni", "2a", 0, 0, 0.0004], ["C", "8c", 0.1533, 0.3269, 0.0785], ["N", "8c", 0.0453, 0.6993, 0.5445], ["N", "8c", 0.2091, 0.2592, 0.1962], ["H", "8c", 0.0113, 0.3478, 0.4618], ["H", "8c", 0.0021, 0.7796, 0.6039], ["H", "8c", 0.162, 0.8269, 0.2217], ["H", "8c", 0.2006, 0.7888, 0.7592], ["S", "8c", 0.0247, 0.2529, 0.9679], ["Cl", "2a", 0, 0, 0.2744], ["Cl", "2a", 0, 0, 0.714]], "relaxed_in": "r²SCAN+rVV10", "starting_structure": "a calculated one from the Materials Project"}, "values": {"band_gap_eV": 3.68, "gap_type": "indirect", "least_direct_gap_eV": 3.72}, "ground_state": {"method": "r²SCAN+rVV10", "program": "dft", "energy_above_hull_meV_per_atom": 67, "band_gap_eV": 2.01, "magnetic_order": "antiferromagnetic"}, "notes_on_the_results": {"notes": ["The remaining notes are on the crystal's structure and ground state.", "The spins lie 8.0 Å or more apart and hardly couple, so they would be paramagnetic at all but the lowest temperatures."]}, "run_times": {"this_property": ["HSE06 single point with band energies (70 atoms, 12 k-points, bands at 7 k-points, spin-polarised): 3.1 min on 32 vCPUs (Intel Xeon)."]}}